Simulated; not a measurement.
{"material": "Yb₃Si₅ on GaN(000-1)", "family": "contacts to nitride semiconductors", "design": {"semiconductor": "GaN", "face": "(000-1)", "contact": "Yb3Si5"}, "name": "Yb₃Si₅ on GaN(000-1)", "semiconductor": "GaN", "semiconductor_face": "(000-1)", "contact": "Yb3Si5", "contact_structure": "AlB₂ type with ordered vacancies", "contact_space_group": "P-62m", "spin": "none, so any magnetic order is left out", "terminating_element": null, "segregated_element": null, "method": "Periodic cells of alternating semiconductor and contact, each with two interfaces and its own orientation of the contact, which takes the strain. The learned potential PET-MAD chose each cell's endings and arrangement. Our DFT code then relaxed all but the semiconductor's middle in r²SCAN (PAW, 480 eV). A barrier joins r²SCAN's Fermi level to the bulk's HSE06 band edges through the electrostatic potential in that middle, with spin–orbit coupling in the valence edge. It is the named face's, and the interface energy is the mean of that face's and the opposite one's. The interface energy is against the bulk semiconductor and the strained contact, whose strain energy is the learned potential's, at the chemical potentials given, which are in the middle of any range that is left free, and against the pure element for any added atoms. That with no reservoir has each cell at the potentials that favour it least, of those that the two crystals allow. A relaxation has settled once its forces are under 0.12 eV/Å and the next step promises under 0.03 eV, or once they are under 0.35 eV/Å and two steps have gained under 0.03 eV.", "check_against_measurements": {"summary": "This method failed its comparison with measurements on such contacts. Against published electron barriers of 13 contacts on GaN and AlN, it was 1.16 eV off (root mean square), though studies of n-type and p-type layers differ by more than that among themselves. Within one study, the difference between two contacts was 1.00 eV off, which is worse than the 0.42 eV of predicting none. AlGaN₂, BN, most compounds and interface energies are unchecked. That comparison came before the search was made to favour stoichiometric faces, and a rerun of most of its cases was still worse than predicting none. The calculated gaps of GaN and AlN are 3.15 and 5.61 eV, against a measured 3.43 (Liu et al., MRS Proceedings) and 6.02 (Physical Review B 82, 075208, 2010). So these values are this method's, and aren't known to be a real contact's.", "properties": {}}, "notes": ["on this polar face the barrier is rough, as the potential's slope in the semiconductor's middle is followed in a straight line to the face", "every interface is clean and at 0 K; the search lets the outer 3 to 4 Å of each crystal mix, which for a reactive metal can take up most or all of the contact, as that may be only 11 Å thick", "the search is short and can miss the lowest arrangement, and the barriers have no image lowering or band bending", "the k-mesh is shifted to leave out the zone's centre, so states at a band's very edge aren't sampled; a negative barrier means that the Fermi level lies in the band, and its size is rough", "VASP supplied the band edges' small steps from the k-mesh to the true extrema, and the spin–orbit shift", "in choosing the cells, any more or less N than a stoichiometric face has was priced at whichever end of the semiconductor's range of chemical potentials favours it least", "the search could add or remove outer atoms, so the element that meets the contact needn't be the one that usually ends this face"], "caution": "Some of these results are doubtful; see the notes after them.", "electron_barrier_eV": 0.71, "hole_barrier_eV": 2.45, "hse06_band_gap_eV": 3.15, "interface_energy_J_per_m2": 0.87, "interface_energy_with_no_reservoir_J_per_m2": 1.23, "values_are": "means over the cells", "cells_without_a_result": 0, "barrier_standard_error_eV": 0.27, "barrier_standard_error_is": "from the 0.27 eV by which such a contact's cells usually scatter", "chemical_potentials_against_the_elements_eV": {"Ga": -0.65, "N": -0.65, "Yb": -0.79, "Si": -0.47}, "cells": [{"contact_face": "(0001)", "contact_strains_percent": [-4.2, -4.2], "area_angstrom2": 35.2, "formula": "Ga33N34Si13Yb9", "electron_barrier_eV": 0.71, "hole_barrier_eV": 2.45, "interface_energy_J_per_m2": 0.87, "rough_electron_barrier_at_the_opposite_face_eV": 1.04, "k_mesh": [6, 6, 1], "largest_force_eV_per_angstrom": 0.117, "relaxation_settled": true, "thickest_mixed_layer_angstrom": 3.2, "contact_atoms": 22, "contact_atoms_over_3.6_angstrom_from_the_semiconductors": 8, "structure_from_the_learned_potential": {"lattice_angstrom": [[6.377, 0.0, 0.0], [3.188, 5.523, 0.0], [-1.744, 0.565, 35.226]], "species": ["Ga", "Yb", "Yb", "N", "Si", "Si", "Si", "Yb", "N", "Ga", "N", "Ga", "N", "Ga", "N", "N", "Ga", "Ga", "Ga", "Ga", "Ga", "N", "N", "N", "N", "Ga", "Ga", "Ga", "Ga", "N", "N", "N", "N", "Ga", "Ga", "Ga", "Ga", "N", "N", "N", "N", "Ga", "Ga", "Ga", "Ga", "N", "N", "N", "N", "Ga", "Ga", "Ga", "Ga", "N", "N", "N", "N", "Ga", "Ga", "Ga", "Ga", "N", "N", "N", "N", "Ga", "Ga", "Ga", "Ga", "N", "N", "N", "N", "Yb", "Yb", "Yb", "Si", "Si", "Si", "Si", "Si", "Yb", "Yb", "Yb", "Si", "Si", "Si", "Si", "Si"], "cartesian_positions_angstrom": [[6.57, 1.98, -13.884], [3.468, 4.054, -13.254], [6.662, 5.866, -13.105], [3.085, 2.254, -11.82], [8.674, 5.198, -10.663], [3.99, 2.494, -10.451], [4.849, 4.85, -10.458], [7.216, 2.45, -10.957], [5.14, 1.266, -9.962], [3.146, 3.645, -8.218], [7.901, 2.701, -7.591], [4.86, 0.972, -8.022], [3.253, 0.044, -7.441], [1.62, 0.798, -8.167], [4.767, 2.81, -7.424], [9.578, 5.463, -7.456], [6.327, 3.758, -8.066], [0.007, -0.02, -5.5], [1.578, 2.743, -5.542], [3.208, 0.017, -5.478], [4.775, 2.779, -5.477], [4.802, 0.93, -4.874], [6.385, 3.689, -4.887], [1.596, 0.915, -4.888], [3.161, 3.666, -4.883], [4.783, 0.92, -2.917], [6.377, 3.682, -2.917], [1.594, 0.92, -2.917], [3.188, 3.682, -2.917], [0.0, 0.0, -2.277], [1.594, 2.761, -2.277], [3.188, 0.0, -2.277], [4.783, 2.761, -2.277], [0.0, 0.0, -0.32], [1.594, 2.761, -0.32], [3.188, 0.0, -0.32], [4.783, 2.761, -0.32], [4.783, 0.92, 0.32], [6.377, 3.682, 0.32], [1.594, 0.92, 0.32], [3.188, 3.682, 0.32], [4.783, 0.92, 2.277], [6.377, 3.682, 2.277], [1.594, 0.92, 2.277], [3.188, 3.682, 2.277], [0.0, 0.0, 2.917], [1.594, 2.761, 2.917], [3.188, 0.0, 2.917], [4.783, 2.761, 2.917], [0.005, 0.005, 4.866], [1.595, 2.76, 4.866], [3.185, 0.005, 4.866], [4.784, 2.764, 4.864], [4.783, 0.922, 5.503], [6.377, 3.684, 5.503], [1.594, 0.922, 5.528], [3.188, 3.684, 5.504], [6.388, 3.692, 7.444], [3.178, 3.692, 7.446], [4.784, 0.91, 7.445], [1.594, 0.924, 7.49], [4.783, 2.764, 8.068], [6.39, 5.519, 8.104], [7.971, 2.78, 8.105], [9.552, 5.518, 8.11], [4.782, 2.761, 9.971], [3.19, 0.005, 10.053], [7.971, 2.767, 10.056], [0.004, 0.008, 10.065], [1.593, 0.925, 10.572], [6.372, 3.686, 10.837], [4.778, 0.944, 10.842], [3.205, 3.672, 10.838], [8.021, 4.619, 12.569], [4.84, 2.84, 12.705], [1.767, 0.975, 12.89], [4.212, 0.948, 15.014], [3.569, 4.978, 15.012], [5.919, 4.637, 15.028], [6.775, 2.47, 15.044], [2.734, 2.807, 15.034], [7.981, 4.548, 17.3], [1.769, 0.96, 17.289], [4.8, 2.888, 17.312], [4.125, 0.924, 19.529], [2.724, 2.833, 19.632], [5.863, 4.609, 19.665], [3.541, 5.103, 19.583], [6.778, 2.416, 19.605]]}, "structure_relaxed_in_r2scan": {"lattice_angstrom": [[6.377, 0.0, 0.0], [3.188, 5.523, 0.0], [-1.389, 0.304, 34.286]], "species": ["Ga", "Yb", "Yb", "N", "Si", "Si", "Si", "Yb", "N", "Ga", "N", "Ga", "N", "Ga", "N", "N", "Ga", "Ga", "Ga", "Ga", "Ga", "N", "N", "N", "N", "Ga", "Ga", "Ga", "Ga", "N", "N", "N", "N", "Ga", "Ga", "Ga", "Ga", "N", "N", "N", "N", "Ga", "Ga", "Ga", "Ga", "N", "N", "N", "N", "Ga", "Ga", "Ga", "Ga", "N", "N", "N", "N", "Ga", "Ga", "Ga", "Ga", "N", "N", "N", "N", "Ga", "Ga", "Ga", "Ga", "N", "N", "N", "N", "Yb", "Yb", "Yb", "Si", "Si", "Si", "Si", "Si", "Yb", "Yb", "Yb", "Si", "Si", "Si", "Si", "Si"], "cartesian_positions_angstrom": [[6.276, 2.363, -13.604], [3.09, 4.29, -13.037], [6.368, 6.307, -13.137], [2.933, 2.495, -11.721], [7.826, 5.398, -10.805], [3.944, 2.831, -10.402], [5.29, 4.941, -10.471], [7.212, 2.402, -10.763], [4.93, 1.391, -9.96], [3.137, 3.644, -8.22], [7.896, 2.699, -7.574], [4.84, 1.017, -8.041], [3.252, 0.07, -7.405], [1.614, 0.784, -8.191], [4.78, 2.84, -7.394], [9.551, 5.478, -7.484], [6.333, 3.79, -8.096], [-0.0, -0.015, -5.528], [1.572, 2.743, -5.557], [3.208, 0.026, -5.478], [4.781, 2.793, -5.479], [4.805, 0.94, -4.857], [6.39, 3.698, -4.864], [1.587, 0.918, -4.874], [3.157, 3.673, -4.873], [4.783, 0.92, -2.917], [6.377, 3.682, -2.917], [1.594, 0.92, -2.917], [3.188, 3.682, -2.917], [0.0, 0.0, -2.277], [1.594, 2.761, -2.277], [3.188, 0.0, -2.277], [4.783, 2.761, -2.277], [0.0, 0.0, -0.32], [1.594, 2.761, -0.32], [3.188, 0.0, -0.32], [4.783, 2.761, -0.32], [4.783, 0.92, 0.32], [6.377, 3.682, 0.32], [1.594, 0.92, 0.32], [3.188, 3.682, 0.32], [4.783, 0.92, 2.277], [6.377, 3.682, 2.277], [1.594, 0.92, 2.277], [3.188, 3.682, 2.277], [0.0, 0.0, 2.917], [1.594, 2.761, 2.917], [3.188, 0.0, 2.917], [4.783, 2.761, 2.917], [0.004, 0.003, 4.867], [1.596, 2.759, 4.868], [3.186, 0.003, 4.868], [4.784, 2.762, 4.866], [4.784, 0.921, 5.5], [6.378, 3.683, 5.499], [1.595, 0.922, 5.52], [3.189, 3.684, 5.501], [6.384, 3.687, 7.446], [3.176, 3.689, 7.45], [4.782, 0.907, 7.447], [1.59, 0.921, 7.483], [4.78, 2.76, 8.067], [6.384, 5.516, 8.091], [7.968, 2.774, 8.097], [9.553, 5.517, 8.104], [4.779, 2.75, 9.976], [3.185, 0.003, 10.049], [7.967, 2.759, 10.059], [0.012, 0.012, 10.074], [1.598, 0.925, 10.606], [6.369, 3.684, 10.792], [4.777, 0.93, 10.803], [3.198, 3.676, 10.804], [8.008, 4.612, 12.479], [4.834, 2.902, 12.67], [1.869, 1.009, 12.836], [4.221, 0.964, 14.79], [3.505, 5.157, 14.805], [5.886, 4.656, 14.779], [6.801, 2.458, 14.795], [2.771, 2.887, 14.78], [7.928, 4.502, 16.908], [1.905, 1.015, 16.89], [4.799, 2.966, 16.909], [4.135, 0.932, 18.939], [2.81, 2.946, 19.05], [5.804, 4.665, 19.079], [3.437, 5.349, 18.944], [6.86, 2.504, 18.936]]}}], "notes_on_the_results": {"notes": ["in its cell the two crystals have mixed, so the interface isn't abrupt: the barrier there is that of the mixed layer found, and not of the contact's own crystal and face, and the interface energy includes the heat of that reaction, as far as this thin cell and short search let it go", "the search could add or remove atoms at the chemical potentials given, as if from a reservoir, and the interface energy includes what that gained; had the two crystals been their only source, with pure elements left over, the same cells would give 1.23 J/m², or less if those elements reacted in turn", "the learned potential has this contact's own cell up to 6% from r²SCAN's, so its choice of cells, and the strain energy that the interface energy rests on, are less sure"]}, "run_times": ["structure search with the learned potential PET-MAD (89 atoms): 464 s on 16 vCPUs (AMD EPYC).", "r²SCAN relaxation in our DFT code (89 atoms): 1,337 s on 16 vCPUs (AMD EPYC).", "r²SCAN single point in our DFT code (89 atoms): 812 s on 16 vCPUs (AMD EPYC)."]}